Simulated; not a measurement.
{"material": "amorphous SiO₂/largely crystalline HfO₂ with an oxide layer of 75% Nb and 25% Be", "family": "dipole layers between amorphous silica and largely crystalline hafnia", "design": {"dopant": "Nb", "codopant": "Be", "share": 25}, "added_cations_1e14_per_cm2": {"Be": 1.81, "Nb": 5.44}, "method": "Learned potentials made this structure. NEP89 quenched the two films, and PET-MAD relaxed them, and then, with every mass set to 25 u, melted the middle of the stack at 5000 K, held it at 3200 K for 4.5 ps, cooled it to 1400 K in 9 ps and then to 100 K, and relaxed it. r²SCAN at 500 eV (PAW, Γ point, dipole correction) then relaxed it for up to 12 steps, towards 0.12 eV/Å. Atoms tagged 0 stayed where the potentials put them, and those tagged 2 moved as one body. The undoped stacks' and crystalline oxides' values were calculated beforehand in the DFT code, with the same PAW files. A threshold shift is the vacuum step of a blank, which is the same stack with a layer of HfO₂, less this stack's.", "check_against_measurements": "This method missed its check: for six elements, differences between mean shifts were 0.32 V off, where 0.25 was allowed and predicting no change gives 0.44. That supports a large change's direction, and not its size. The other quantities are unchecked. No measured shift was compared for Be. No measured shift was compared for Nb.", "limits": "There is no silicon channel, gate metal or fixed charge, and the layer was put at the interface by hand. The potentials have no explicit long-range electrostatics. PET-MAD's energies favour large dipoles more than r²SCAN's do, so it probably exaggerates differences between layers. The slab's free faces can set its gap. The melt's height is fixed by an assumed volume for each oxide, which the added thickness mostly repeats.", "note": "This is one small glass. Its step scatters from glass to glass by 0.6 to 1.2 V, depending on the layer, so only the mean of many is a prediction. A state's shares are as the DFT code divides it among the atoms, and another division would give other shares.", "zero_of_the_shifts": "The blank only adds HfO₂ to HfO₂, which should shift nothing, yet its vacuum step lies 0.26 ± 0.05 V from that of the stack with no layer, for an unknown cause. So the zero of these shifts is unsure by about that much, and those from the blank were mostly more negative than the measured ones. This layer's mean shift is negative from the blank and positive from the stack with no layer, so the calculation doesn't show which way it moves a threshold.", "threshold_shift_of_all_cells_V": {"mean": -0.161, "standard_error": 0.064, "cells": 128, "mean_from_the_stack_with_no_layer": 0.104}, "r2SCAN": {"vacuum_step_hafnia_less_silica_eV": -1.889, "slab_gap_eV": 3.157, "highest_filled_state_shares": {"O": 0.96, "Si": 0.03, "Hf": 0.01, "Nb": 0.0, "Be": 0.0}, "lowest_empty_state_shares": {"O": 0.32, "Si": 0.0, "Hf": 0.05, "Nb": 0.62, "Be": 0.0}, "threshold_shift_V": 0.52, "largest_force_left_eV_per_angstrom": 0.093, "dopants": {"Be": {"effective_coordination_number": 3.27, "oxygen_bond_angstrom": 1.574, "share_of_its_oxygens_on_Si": 0.17, "share_of_its_oxygens_on_Hf": 0.5}, "Nb": {"effective_coordination_number": 4.8, "oxygen_bond_angstrom": 1.919, "share_of_its_oxygens_on_Si": 0.23, "share_of_its_oxygens_on_Hf": 0.58}}, "Si_O_Si_bridges": 42, "oxygens_on_one_Si": 12, "O_O_bonds": 0}, "structure_from_the_learned_potentials": {"cell_angstrom": [10.5, 10.5, 29.0], "elements": "O O Si O O O O Si Si O O Si O O O Si O O Si Si Si O O Si O O O Si O O Si Si O O O O O Si Si O O O Si Si O O Si O O Si O O O O O O O O O Si O Si Si O O O O Si Si O O Si Hf O O O Hf Hf O O O Hf O Hf O Hf Hf O O Hf Hf O O O O Hf O O O O Hf Hf O Hf Hf O O O O O O O O O Hf Hf Hf Hf O O O O O Hf O O Hf O O O O Hf O O O Hf Hf O O O Hf O O O O Nb O O Be O Nb O O O O O O O O O O O Nb O Nb Be Nb O Nb", "tags": "1000101110101100011011011111001100111011010100010001010111100101000010001122121211112122222221222112121221121122111212221221111111121222112212211111111111111111111111111", "positions_angstrom": [[1.276, 1.222, 9.759], [0.514, 7.755, 7.919], [7.578, 5.099, 5.958], [5.448, 2.96, 7.312], [8.638, 7.441, 11.204], [6.96, 9.418, 5.74], [8.544, 1.022, 17.998], [9.14, 3.549, 11.458], [2.678, 0.507, 9.391], [1.35, 4.02, 5.373], [3.323, 10.426, 10.79], [0.034, 3.964, 6.358], [9.494, 2.171, 10.686], [5.189, 9.367, 12.188], [3.249, 5.728, 5.604], [6.077, 6.374, 8.211], [7.47, 6.648, 5.384], [9.496, 6.214, 9.197], [10.197, 0.89, 9.984], [3.808, 7.034, 6.368], [8.245, 6.181, 10.21], [8.134, 4.668, 10.862], [5.039, 7.69, 5.539], [8.758, 9.067, 11.212], [2.41, 3.832, 11.077], [0.532, 0.752, 17.944], [7.652, 9.629, 10.21], [3.302, 6.709, 12.323], [6.71, 7.757, 7.644], [0.316, 5.029, 7.549], [6.344, 10.344, 9.596], [9.273, 6.549, 16.61], [4.504, 6.445, 7.742], [2.979, 3.756, 7.445], [5.886, 0.976, 10.648], [10.085, 9.941, 10.739], [10.484, 4.41, 11.652], [4.164, 3.02, 8.269], [1.371, 5.046, 11.19], [8.683, 9.437, 12.802], [4.05, 3.232, 5.121], [1.523, 5.867, 9.766], [5.555, 2.891, 5.706], [6.568, 5.621, 15.433], [9.461, 0.794, 8.552], [3.743, 1.508, 8.677], [9.966, 0.881, 7.022], [5.179, 9.165, 9.519], [0.534, 10.145, 6.71], [2.902, 4.169, 5.853], [2.411, 9.718, 8.449], [6.672, 6.365, 9.728], [6.595, 4.036, 5.193], [6.589, 4.409, 14.332], [0.008, 2.388, 6.746], [6.099, 1.339, 13.867], [0.799, 8.964, 13.857], [4.299, 5.463, 11.936], [1.795, 6.113, 12.318], [0.559, 6.25, 8.56], [9.084, 4.483, 5.792], [4.32, 9.048, 10.885], [1.488, 8.949, 7.363], [4.536, 3.884, 9.622], [8.576, 0.774, 6.212], [6.12, 1.372, 5.53], [6.996, 5.216, 7.493], [7.029, 0.372, 6.466], [4.028, 4.013, 11.186], [2.605, 8.134, 6.477], [6.599, 0.377, 8.091], [6.583, 7.89, 6.02], [4.804, 0.875, 12.38], [2.888, 9.206, 20.153], [6.519, 5.587, 23.871], [1.6, 0.339, 22.065], [1.724, 3.749, 19.668], [2.711, 9.086, 22.347], [8.432, 2.351, 15.621], [9.377, 3.838, 21.867], [3.142, 0.091, 13.562], [9.721, 0.706, 19.724], [9.705, 3.502, 17.789], [9.011, 3.947, 19.674], [4.077, 2.089, 23.835], [1.675, 9.472, 18.307], [0.125, 0.336, 23.452], [4.13, 0.34, 21.871], [9.326, 2.089, 23.826], [2.714, 2.089, 22.356], [7.961, 5.587, 22.343], [9.324, 5.592, 23.822], [6.521, 9.082, 23.872], [2.89, 2.258, 20.306], [1.268, 2.087, 23.879], [5.376, 0.334, 23.456], [4.128, 3.836, 21.872], [8.085, 8.846, 20.227], [1.52, 7.487, 18.968], [6.846, 3.835, 22.064], [3.658, 7.231, 19.636], [5.374, 7.334, 23.45], [3.437, 7.729, 11.05], [5.375, 3.835, 23.457], [7.963, 2.086, 22.349], [8.134, 5.782, 20.228], [2.939, 5.377, 20.274], [1.597, 3.837, 22.066], [6.002, 2.227, 16.674], [5.532, 1.917, 19.891], [9.375, 7.336, 21.86], [6.847, 0.336, 22.062], [6.943, 3.762, 18.894], [10.189, 0.428, 15.31], [4.395, 0.919, 16.582], [0.122, 3.837, 23.455], [6.276, 8.676, 15.772], [2.711, 5.589, 22.349], [1.267, 5.59, 23.873], [9.379, 0.341, 21.864], [0.16, 5.22, 19.896], [4.125, 7.334, 21.865], [6.52, 2.083, 23.876], [4.535, 0.049, 19.782], [1.961, 9.165, 16.33], [5.272, 8.634, 19.751], [6.954, 7.448, 19.357], [3.597, 6.809, 17.655], [0.153, 2.461, 19.999], [5.431, 6.012, 19.738], [3.1, 1.977, 15.713], [0.122, 7.336, 23.447], [4.125, 3.753, 18.296], [1.594, 7.337, 22.055], [4.077, 9.085, 23.822], [7.961, 9.086, 22.341], [5.092, 4.003, 19.944], [3.293, 0.282, 18.192], [6.845, 7.336, 22.054], [1.269, 9.084, 23.872], [10.188, 7.248, 19.815], [9.326, 9.088, 23.817], [4.076, 5.59, 23.827], [8.164, 2.03, 20.242], [0.692, 3.048, 15.822], [3.57, 5.061, 16.975], [4.524, 2.822, 12.112], [5.837, 0.2, 18.153], [0.417, 4.346, 16.96], [9.328, 7.82, 15.573], [6.826, 1.869, 18.34], [6.313, 7.035, 14.708], [2.831, 4.598, 15.369], [7.728, 9.877, 15.265], [3.397, 7.557, 13.724], [9.062, 7.126, 18.158], [1.79, 4.276, 17.774], [7.982, 5.638, 16.219], [6.605, 7.902, 17.483], [0.087, 9.377, 19.648], [5.384, 5.208, 16.425], [0.099, 5.734, 16.472], [2.542, 9.13, 14.486], [4.563, 9.672, 15.628], [10.049, 1.813, 16.631], [2.227, 3.167, 15.451], [7.295, 2.698, 14.256], [8.482, 2.974, 12.841], [9.43, 9.38, 14.534]]}, "structure_after_r2SCAN": {"cell_angstrom": [10.5, 10.5, 29.0], "elements": "O O Si O O O O Si Si O O Si O O O Si O O Si Si Si O O Si O O O Si O O Si Si O O O O O Si Si O O O Si Si O O Si O O Si O O O O O O O O O Si O Si Si O O O O Si Si O O Si Hf O O O Hf Hf O O O Hf O Hf O Hf Hf O O Hf Hf O O O O Hf O O O O Hf Hf O Hf Hf O O O O O O O O O Hf Hf Hf Hf O O O O O Hf O O Hf O O O O Hf O O O Hf Hf O O O Hf O O O O Nb O O Be O Nb O O O O O O O O O O O Nb O Nb Be Nb O Nb", "tags": "1000101110101100011011011111001100111011010100010001010111100101000010001122121211112122222221222112121221121122111212221221111111121222112212211111111111111111111111111", "positions_angstrom": [[1.31, 1.263, 9.712], [0.514, 7.755, 7.919], [7.578, 5.099, 5.958], [5.448, 2.96, 7.312], [8.695, 7.429, 11.178], [6.96, 9.418, 5.74], [9.186, 1.331, 17.754], [9.187, 3.538, 11.45], [2.695, 0.507, 9.388], [1.35, 4.02, 5.373], [3.349, 10.484, 10.798], [0.034, 3.964, 6.358], [9.576, 2.185, 10.657], [5.192, 9.466, 12.247], [3.249, 5.728, 5.604], [6.077, 6.374, 8.211], [7.47, 6.648, 5.384], [9.481, 6.216, 9.152], [10.249, 0.9, 9.948], [3.808, 7.034, 6.368], [8.259, 6.17, 10.192], [8.187, 4.656, 10.845], [5.039, 7.69, 5.539], [8.872, 9.047, 11.133], [2.451, 3.872, 11.111], [1.177, 1.134, 17.677], [7.732, 9.616, 10.179], [3.371, 6.759, 12.305], [6.71, 7.757, 7.644], [0.316, 5.029, 7.549], [6.42, 10.355, 9.604], [9.82, 6.857, 16.365], [4.504, 6.445, 7.742], [2.979, 3.756, 7.445], [6.037, 1.008, 10.669], [10.194, 9.913, 10.634], [10.52, 4.415, 11.715], [4.164, 3.02, 8.269], [1.396, 5.074, 11.232], [8.89, 9.474, 12.71], [4.05, 3.232, 5.121], [1.493, 5.882, 9.797], [5.555, 2.891, 5.706], [7.123, 5.856, 15.286], [9.461, 0.794, 8.552], [3.743, 1.508, 8.677], [9.966, 0.881, 7.022], [5.235, 9.208, 9.578], [0.534, 10.145, 6.71], [2.902, 4.169, 5.853], [2.411, 9.718, 8.449], [6.681, 6.356, 9.728], [6.595, 4.036, 5.193], [7.068, 4.588, 14.247], [0.008, 2.388, 6.746], [6.146, 1.502, 14.058], [1.167, 9.205, 13.649], [4.356, 5.527, 11.864], [1.863, 6.153, 12.34], [0.559, 6.25, 8.56], [9.084, 4.483, 5.792], [4.349, 9.136, 10.925], [1.488, 8.949, 7.363], [4.551, 3.904, 9.596], [8.576, 0.774, 6.212], [6.12, 1.372, 5.53], [6.996, 5.216, 7.493], [7.029, 0.372, 6.466], [4.068, 4.071, 11.155], [2.605, 8.134, 6.477], [6.599, 0.377, 8.091], [6.583, 7.89, 6.02], [5.009, 1.018, 12.419], [3.531, 9.615, 19.887], [7.2, 5.979, 23.586], [2.281, 0.731, 21.78], [2.492, 4.118, 19.367], [3.392, 9.478, 22.062], [9.035, 2.713, 15.446], [10.058, 4.23, 21.582], [3.383, 0.43, 13.631], [10.409, 1.112, 19.45], [10.329, 3.857, 17.491], [9.731, 4.351, 19.377], [4.758, 2.481, 23.55], [2.297, 9.867, 18.074], [0.806, 0.728, 23.167], [4.811, 0.732, 21.586], [10.007, 2.481, 23.542], [3.395, 2.481, 22.071], [8.642, 5.978, 22.058], [10.005, 5.984, 23.538], [7.202, 9.474, 23.587], [3.542, 2.522, 20.021], [1.949, 2.479, 23.594], [6.057, 0.726, 23.171], [4.809, 4.228, 21.587], [8.742, 9.234, 19.946], [2.17, 7.881, 18.724], [7.528, 4.227, 21.779], [4.307, 7.642, 19.356], [6.055, 7.726, 23.165], [3.465, 7.811, 11.057], [6.056, 4.227, 23.172], [8.644, 2.478, 22.064], [8.797, 6.157, 19.956], [3.565, 5.82, 20.018], [2.278, 4.229, 21.781], [6.666, 2.615, 16.354], [6.229, 2.306, 19.613], [10.056, 7.728, 21.575], [7.528, 0.728, 21.777], [7.6, 4.144, 18.566], [10.699, 0.741, 15.059], [5.084, 1.209, 16.139], [0.803, 4.229, 23.17], [6.804, 8.927, 15.481], [3.392, 5.981, 22.064], [1.948, 5.982, 23.588], [10.06, 0.733, 21.58], [0.851, 5.599, 19.589], [4.806, 7.726, 21.58], [7.201, 2.475, 23.591], [5.125, 0.492, 19.453], [2.348, 9.381, 16.132], [5.91, 9.067, 19.443], [7.596, 7.858, 19.086], [4.204, 7.184, 17.377], [0.846, 2.879, 19.697], [6.092, 6.424, 19.478], [3.782, 2.461, 15.637], [0.803, 7.728, 23.162], [4.609, 4.193, 18.224], [2.275, 7.729, 21.77], [4.758, 9.477, 23.537], [8.642, 9.478, 22.056], [5.847, 4.426, 19.677], [3.944, 0.573, 17.813], [7.526, 7.728, 21.769], [1.95, 9.476, 23.587], [10.845, 7.626, 19.542], [10.007, 9.48, 23.532], [4.756, 5.982, 23.542], [8.833, 2.435, 19.938], [1.312, 3.396, 15.495], [4.132, 5.431, 16.734], [4.622, 2.913, 12.095], [6.45, 0.642, 17.818], [0.996, 4.699, 16.641], [9.703, 8.146, 15.358], [7.514, 2.237, 18.091], [6.837, 7.23, 14.501], [3.447, 5.008, 15.096], [8.184, 10.306, 15.086], [3.586, 7.615, 13.68], [9.686, 7.47, 17.902], [2.368, 4.639, 17.46], [8.549, 5.9, 16.041], [7.198, 8.241, 17.206], [0.725, 9.766, 19.414], [5.987, 5.47, 16.349], [0.667, 6.092, 16.138], [2.909, 9.309, 14.35], [5.028, 9.787, 15.426], [10.683, 2.155, 16.322], [2.856, 3.56, 15.22], [7.545, 2.811, 14.395], [8.491, 2.88, 12.774], [9.851, 9.68, 14.321]]}, "run_times": ["melt and quench of 2 cells with the learned potential PET-MAD, 64 runs (169 atoms): 3,645 to 6,798 s each on 4 vCPUs (AMD EPYC).", "r²SCAN relaxation, 128 runs (169 atoms): 113 to 1,267 s each on 16 vCPUs (AMD EPYC, Intel Xeon).", "HSE06 single point, 4 runs (169 atoms): 490 to 841 s each on 16 vCPUs (AMD EPYC, Intel Xeon)."]}